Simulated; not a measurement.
{"formula": "ZrPd", "space_group": "Cmcm", "property": "formation and cohesive energy", "units": {"formation energy": "eV per atom", "cohesive energy": "eV per atom"}, "notes": ["These energies are for 0 K, without zero-point motion, and without spin–orbit coupling unless their method names it.", "The starting structure is a calculated one from the Materials Project, with 4 atoms in the primitive cell.", "A method without structure_from relaxed the crystal itself. Its time sums all of its runs on this crystal, with any search of magnetic orders. A method with structure_from starts from that ground state, whose runs its time leaves out, and so does one with relaxed_again_from, which then relaxes the crystal by its own method. Runs on elements and free atoms, which many crystals share, are mostly left out too. Machines differ, so like runs' times can differ severalfold. K-points are counted before symmetry."], "calculated": {"learned potentials": [{"method": "MACE-MPA-0 (a learned potential that was trained on PBE), at its own relaxed structure and not DFT's", "program": "UPET 0.3.1; MACE 0.3.16; ASE 3.30", "values": {"formation energy": -0.645}, "vCPU_hours": 0.4, "longest_run": "The learned potentials MACE-MPA-0, PET-MAD, PET-OMat and PET-OMATPES, relaxation in each (34 atoms): 37 s on 4 vCPUs (AMD EPYC)", "time_is_shared_with": ["PET-MAD", "PET-OMATPES", "PET-OMat"]}, {"method": "PET-MAD (a learned potential that was trained on r²SCAN), at its own relaxed structure and not DFT's", "program": "UPET 0.3.1; MACE 0.3.16; ASE 3.30", "values": {"formation energy": -0.69}, "vCPU_hours": 0.4, "longest_run": "The learned potentials MACE-MPA-0, PET-MAD, PET-OMat and PET-OMATPES, relaxation in each (34 atoms): 37 s on 4 vCPUs (AMD EPYC)", "time_is_shared_with": ["PET-OMATPES", "PET-OMat", "MACE-MPA-0"]}, {"method": "PET-OMat (a learned potential that was trained on PBE), at its own relaxed structure and not DFT's", "program": "UPET 0.3.1; MACE 0.3.16; ASE 3.30", "values": {"formation energy": -0.657}, "vCPU_hours": 0.4, "longest_run": "The learned potentials MACE-MPA-0, PET-MAD, PET-OMat and PET-OMATPES, relaxation in each (34 atoms): 37 s on 4 vCPUs (AMD EPYC)", "time_is_shared_with": ["PET-MAD", "PET-OMATPES", "MACE-MPA-0"]}, {"method": "PET-OMATPES (a learned potential that was trained on r²SCAN), at its own relaxed structure and not DFT's", "program": "UPET 0.3.1; MACE 0.3.16; ASE 3.30", "values": {"formation energy": -0.686}, "vCPU_hours": 0.4, "longest_run": "The learned potentials MACE-MPA-0, PET-MAD, PET-OMat and PET-OMATPES, relaxation in each (34 atoms): 37 s on 4 vCPUs (AMD EPYC)", "time_is_shared_with": ["PET-MAD", "PET-OMat", "MACE-MPA-0"]}], "the local density approximation": [{"method": "LDA", "program": "our DFT code", "notes": ["Its PAW files were made for PBE, and in tests two programs' LDA formation energies typically differed by 0.01 eV per atom, and by 0.02 in oxides."], "values": {"formation energy": -0.683}, "vCPU_hours": 0.25, "longest_run": "Our DFT code, LDA single point with band energies (4 atoms, 576 k-points, bands at 490 k-points): 24 s on 4 vCPUs (Intel Xeon)"}], "GGAs": [{"method": "BLYP", "program": "our DFT code", "notes": ["Its formation energy is from hcp Zr (space group P6_3/mmc) and fcc Pd (space group Fm-3m, ferromagnetic in BLYP, unlike the real metal)."], "values": {"formation energy": -0.71}, "vCPU_hours": 0.23, "longest_run": "Our DFT code, BLYP single point (8 atoms, 192 k-points, spin-polarised, light settings): 33 s on 4 vCPUs (Intel Xeon)"}, {"method": "PBE", "program": "VASP 6.6.1", "notes": ["Its formation energy is from hcp Zr (space group P6_3/mmc) and fcc Pd (space group Fm-3m, ferromagnetic in PBE, unlike the real metal)."], "values": {"formation energy": -0.661}}, {"method": "PBE", "program": "our DFT code", "values": {"formation energy": -0.659}, "vCPU_hours": 0.19, "longest_run": "Our DFT code, PBE single point with band energies (4 atoms, 576 k-points, bands at 446 k-points): 23 s on 4 vCPUs (Intel Xeon)"}, {"method": "PBEsol", "program": "our DFT code", "values": {"formation energy": -0.671}, "vCPU_hours": 0.3, "longest_run": "Our DFT code, PBEsol single point (8 atoms, 216 k-points, spin-polarised, light settings): 28 s on 4 vCPUs (Intel Xeon)"}, {"method": "PBEsol", "program": "VASP 6.6.1", "values": {"formation energy": -0.674}, "notes_on_the_results": {"notes": ["Its formation energy is from hcp Zr (space group P6_3/mmc) and fcc Pd (space group Fm-3m, ferromagnetic in PBEsol, unlike the real metal)."]}}, {"method": "revPBE", "program": "our DFT code", "values": {"formation energy": -0.648}, "vCPU_hours": 0.2, "longest_run": "Our DFT code, revPBE relaxation (4 atoms, 3,000 k-points, 6 steps): 19 s on 16 vCPUs (AMD EPYC)", "notes_on_the_results": {"notes": ["Its formation energy is from hcp Zr (space group P6_3/mmc) and fcc Pd (space group Fm-3m, ferromagnetic in revPBE, unlike the real metal)."]}}, {"method": "RPBE", "program": "our DFT code", "notes": ["Its formation energy is from hcp Zr (space group P6_3/mmc) and fcc Pd (space group Fm-3m, ferromagnetic in RPBE, unlike the real metal)."], "values": {"formation energy": -0.644}, "vCPU_hours": 0.28, "longest_run": "Our DFT code, RPBE single point (8 atoms, 192 k-points, spin-polarised, light settings): 29 s on 4 vCPUs (Intel Xeon)"}], "GGAs with dispersion forces": [{"method": "BEEF-vdW", "program": "VASP 6.6.1", "notes": ["Its formation energy is from hcp Zr (space group P6_3/mmc) and fcc Pd (space group Fm-3m, ferromagnetic in BEEF-vdW, unlike the real metal)."], "values": {"formation energy": -0.603}}, {"method": "optB86b-vdW", "program": "VASP 6.6.1", "values": {"formation energy": -0.674}, "notes_on_the_results": {"notes": ["Its formation energy is from hcp Zr (space group P6_3/mmc) and fcc Pd (space group Fm-3m, ferromagnetic in optB86b-vdW, unlike the real metal)."]}}, {"method": "optB88-vdW", "program": "VASP 6.6.1", "values": {"formation energy": -0.692}, "notes_on_the_results": {"notes": ["Its formation energy is from hcp Zr (space group P6_3/mmc) and fcc Pd (space group Fm-3m, ferromagnetic in optB88-vdW, unlike the real metal)."]}}, {"method": "PBE+D3", "program": "our DFT code", "values": {"formation energy": -0.648}, "vCPU_hours": 0.2, "longest_run": "Our DFT code, PBE+D3 relaxation (4 atoms, 3,000 k-points, 7 steps): 20 s on 16 vCPUs (AMD EPYC)"}, {"method": "rev-vdW-DF2", "program": "VASP 6.6.1", "values": {"formation energy": -0.679}, "notes_on_the_results": {"notes": ["Its formation energy is from hcp Zr (space group P6_3/mmc) and fcc Pd (space group Fm-3m, ferromagnetic in rev-vdW-DF2, unlike the real metal)."]}}, {"method": "revPBE+D3", "program": "our DFT code", "values": {"formation energy": -0.628}, "vCPU_hours": 0.22, "longest_run": "Our DFT code, revPBE+D3 single point (8 atoms, 240 k-points, spin-polarised, light settings): 22 s on 4 vCPUs (Intel Xeon)"}, {"method": "rVV10", "program": "VASP 6.6.1", "values": {"formation energy": -0.627}, "notes_on_the_results": {"notes": ["Its formation energy is from hcp Zr (space group P6_3/mmc) and fcc Pd (space group Fm-3m, ferromagnetic in rVV10, unlike the real metal)."]}}, {"method": "vdW-DF-cx", "program": "VASP 6.6.1", "values": {"formation energy": -0.672}}, {"method": "vdW-DF2", "program": "VASP 6.6.1", "values": {"formation energy": -0.645}, "notes_on_the_results": {"notes": ["Its formation energy is from hcp Zr (space group P6_3/mmc) and fcc Pd (space group Fm-3m, ferromagnetic in vdW-DF2, unlike the real metal)."]}}, {"method": "vdW-DF3-opt2", "program": "VASP 6.6.1", "values": {"formation energy": -0.681}, "notes_on_the_results": {"notes": ["Its formation energy is from hcp Zr (space group P6_3/mmc) and fcc Pd (space group Fm-3m, ferromagnetic in vdW-DF3-opt2, unlike the real metal)."]}}, {"method": "BEEF-vdW, with its ensemble's spread", "program": "VASP 6.6.1", "relaxed_again_from": "r²SCAN", "uncertainty_of_the_calculation": {"formation energy": 0.12}, "values": {"formation energy": -0.603}}], "meta-GGAs": [{"method": "LAK", "program": "VASP 6.6.1", "notes": ["Its formation energy is from hcp Zr (space group P6_3/mmc) and fcc Pd (space group Fm-3m, ferromagnetic in LAK, unlike the real metal)."], "values": {"formation energy": -0.543}}, {"method": "MS2", "program": "VASP 6.6.1", "values": {"formation energy": -0.669}, "notes_on_the_results": {"notes": ["Its formation energy is from hcp Zr (space group P6_3/mmc) and fcc Pd (space group Fm-3m, ferromagnetic in MS2, unlike the real metal)."]}}, {"method": "OFR2", "program": "VASP 6.6.1", "notes": ["In our tests this functional took one or more elements, which it isn't run on, to energies that seem too low by over 0.1 eV per atom. A compound could do the same."], "values": {"formation energy": -0.69}, "notes_on_the_results": {"notes": ["Its formation energy is from hcp Zr (space group P6_3/mmc) and fcc Pd (space group Fm-3m, ferromagnetic in OFR2, unlike the real metal)."]}}, {"method": "revTPSS", "program": "VASP 6.6.1", "notes": ["In our tests this functional took one or more elements, which it isn't run on, to energies that seem too low by over 0.1 eV per atom. A compound could do the same."], "values": {"formation energy": -0.631}, "notes_on_the_results": {"notes": ["Its formation energy is from hcp Zr (space group P6_3/mmc) and fcc Pd (space group Fm-3m, ferromagnetic in revTPSS, unlike the real metal)."]}}, {"method": "r²SCAN", "program": "our DFT code", "values": {"formation energy": -0.68, "cohesive energy": 5.58}, "vCPU_hours": 0.26, "H100_GPU_hours": 0.0025, "longest_run": "Our DFT code, r²SCAN single point (8 atoms, 216 k-points, spin-polarised, light settings): 14 s on 16 vCPUs (Intel Xeon)", "notes_on_the_results": {"notes": ["Its formation energy is from ω-Zr (space group P6/mmm, lower in r²SCAN than its usual form) and fcc Pd (space group Fm-3m, ferromagnetic in r²SCAN, unlike the real metal; the moments lower it by about 10 meV per atom)."]}}, {"method": "r²SCAN", "program": "VASP 6.6.1", "values": {"formation energy": -0.682, "cohesive energy": 5.57}, "notes_on_the_results": {"notes": ["Its formation energy is from ω-Zr (space group P6/mmm, lower in r²SCAN than its usual form) and fcc Pd (space group Fm-3m, ferromagnetic in r²SCAN, unlike the real metal; the moments lower it by about 10 meV per atom)."]}}, {"method": "r²SCAN", "program": "ABINIT 10.8.3", "values": {"formation energy": -0.671}, "notes_on_the_results": {"notes": ["Its formation energy is from ω-Zr (space group P6/mmm, lower in r²SCAN than its usual form) and fcc Pd (space group Fm-3m, ferromagnetic in r²SCAN, unlike the real metal; the moments lower it by about 10 meV per atom)."]}}, {"method": "r²SCAN+D3", "program": "our DFT code", "values": {"formation energy": -0.674}, "vCPU_hours": 0.26, "longest_run": "Our DFT code, r²SCAN+D3 single point with band energies (4 atoms, 576 k-points, bands at 490 k-points): 26 s on 4 vCPUs (Intel Xeon)", "notes_on_the_results": {"notes": ["Its formation energy is from ω-Zr (space group P6/mmm; r²SCAN+D3 puts this form 16 meV per atom lower than hcp Zr) and fcc Pd (space group Fm-3m, ferromagnetic in r²SCAN+D3, unlike the real metal; the moments lower it by about 10 meV per atom)."]}}, {"method": "r²SCAN+D4", "program": "our DFT code", "values": {"formation energy": -0.668}, "vCPU_hours": 0.35, "longest_run": "Our DFT code, r²SCAN+D4 single point (8 atoms, 216 k-points, spin-polarised, light settings): 45 s on 4 vCPUs (Intel Xeon)", "notes_on_the_results": {"notes": ["Its formation energy is from ω-Zr (space group P6/mmm; r²SCAN+D4 puts this form 13 meV per atom lower than hcp Zr) and fcc Pd (space group Fm-3m, ferromagnetic in r²SCAN+D4, unlike the real metal; the moments lower it by about 10 meV per atom)."]}}, {"method": "r²SCAN+rVV10", "program": "our DFT code", "values": {"formation energy": -0.673, "cohesive energy": 5.89}, "vCPU_hours": 0.42, "longest_run": "Our DFT code, r²SCAN+rVV10 relaxation (4 atoms, 3,000 k-points, 5 steps): 41 s on 16 vCPUs (AMD EPYC)", "notes_on_the_results": {"notes": ["Its formation energy is from ω-Zr (space group P6/mmm, lower in r²SCAN+rVV10 than its usual form) and fcc Pd (space group Fm-3m, ferromagnetic in r²SCAN+rVV10, unlike the real metal; the moments lower it by about 10 meV per atom)."]}}, {"method": "r²SCAN-L", "program": "VASP 6.6.1", "notes": ["In our tests this functional took one or more elements, which it isn't run on, to energies that seem too low by over 0.1 eV per atom. A compound could do the same."], "values": {"formation energy": -0.619}, "notes_on_the_results": {"notes": ["Its formation energy is from hcp Zr (space group P6_3/mmc) and fcc Pd (space group Fm-3m, ferromagnetic in r²SCAN-L, unlike the real metal)."]}}, {"method": "SCAN", "program": "VASP 6.6.1", "values": {"formation energy": -0.794}, "notes_on_the_results": {"notes": ["Its formation energy is from ω-Zr (space group P6/mmm; SCAN puts this form 15 meV per atom lower than hcp Zr) and fcc Pd (space group Fm-3m, ferromagnetic in SCAN, unlike the real metal)."]}}], "hybrid functionals": [{"method": "B3LYP", "program": "our DFT code", "values": {"formation energy": -0.794}, "vCPU_hours": 3.1, "H100_GPU_hours": 0.0025, "longest_run": "Our DFT code, B3LYP single point (4 atoms, 324 k-points, spin-polarised): 3.3 min on 16 vCPUs (Intel Xeon)", "notes_on_the_results": {"notes": ["Its formation energy is from hcp Zr (space group P6_3/mmc) and fcc Pd (space group Fm-3m, ferromagnetic in the lowest state that our search found in B3LYP, unlike the real metal)."]}}, {"method": "HSE06", "program": "our DFT code", "notes": ["Its formation energy is from hcp Zr (space group P6_3/mmc) and fcc Pd (space group Fm-3m, ferromagnetic in the lowest state that our search found in HSE06, unlike the real metal; the moments lower it by about 50 meV per atom)."], "values": {"formation energy": -0.759}, "vCPU_hours": 2.3, "H100_GPU_hours": 0.0025, "longest_run": "Our DFT code, HSE06 relaxation (4 atoms, 324 k-points, 5 steps): 4.3 min on 16 vCPUs (Intel Xeon)"}, {"method": "HSE06", "program": "VASP 6.6.1", "notes": ["Its formation energy is from hcp Zr (space group P6_3/mmc) and fcc Pd (space group Fm-3m, ferromagnetic in the lowest state that our search found in HSE06, unlike the real metal; the moments lower it by about 50 meV per atom)."], "values": {"formation energy": -0.761}}, {"method": "HSE06+D3", "program": "our DFT code", "values": {"formation energy": -0.75}, "vCPU_hours": 3.8, "longest_run": "Our DFT code, HSE06+D3 relaxation (4 atoms, 324 k-points, 7 steps): 5.3 min on 16 vCPUs (Intel Xeon)", "notes_on_the_results": {"notes": ["Its formation energy is from ω-Zr (space group P6/mmm; HSE06+D3 puts this form 19 meV per atom lower than hcp Zr) and fcc Pd (space group Fm-3m, ferromagnetic in the lowest state that our search found in HSE06+D3, unlike the real metal; the moments lower it by about 50 meV per atom)."]}}, {"method": "HSEsol", "program": "our DFT code", "values": {"formation energy": -0.769}, "vCPU_hours": 2.7, "H100_GPU_hours": 0.0025, "longest_run": "Our DFT code, HSEsol relaxation (4 atoms, 324 k-points, 6 steps): 5.0 min on 16 vCPUs (AMD EPYC)", "notes_on_the_results": {"notes": ["Its formation energy is from ω-Zr (space group P6/mmm; HSEsol puts this form 12 meV per atom lower than hcp Zr) and fcc Pd (space group Fm-3m, ferromagnetic in the lowest state that our search found in HSEsol, unlike the real metal)."]}}, {"method": "PBE0", "program": "our DFT code", "values": {"formation energy": -0.769}, "vCPU_hours": 5.0, "H100_GPU_hours": 0.0025, "longest_run": "Our DFT code, PBE0 relaxation (4 atoms, 324 k-points, 7 steps): 7.6 min on 16 vCPUs (Intel Xeon)", "notes_on_the_results": {"notes": ["Its formation energy is from hcp Zr (space group P6_3/mmc) and fcc Pd (space group Fm-3m, ferromagnetic in the lowest state that our search found in PBE0, unlike the real metal)."]}}, {"method": "r²SCAN0", "program": "our DFT code", "values": {"formation energy": -0.794}, "vCPU_hours": 3.3, "H100_GPU_hours": 0.0025, "longest_run": "Our DFT code, r²SCAN0 single point (4 atoms, 324 k-points, spin-polarised): 4.3 min on 16 vCPUs (AMD EPYC)", "notes_on_the_results": {"notes": ["Its formation energy is from ω-Zr (space group P6/mmm; r²SCAN0 puts this form 18 meV per atom lower than hcp Zr) and fcc Pd (space group Fm-3m, ferromagnetic in the lowest state that our search found in r²SCAN0, unlike the real metal)."]}}, {"method": "r²SCANh", "program": "our DFT code", "values": {"formation energy": -0.729}, "vCPU_hours": 2.5, "H100_GPU_hours": 0.0025, "longest_run": "Our DFT code, r²SCANh relaxation (4 atoms, 324 k-points, 6 steps): 4.5 min on 16 vCPUs (AMD EPYC)", "notes_on_the_results": {"notes": ["Its formation energy is from ω-Zr (space group P6/mmm; r²SCANh puts this form 13 meV per atom lower than hcp Zr) and fcc Pd (space group Fm-3m, ferromagnetic in the lowest state that our search found in r²SCANh, unlike the real metal)."]}}], "the RPA": [{"method": "RPA", "program": "VASP 6.6.1", "structure_from": "r²SCAN", "qualified_as": {"formation energy": "from hcp Zr"}, "uncertainty_of_the_calculation": {"formation energy": 0.03, "cohesive energy": 0.15}, "notes": ["The RPA's orbitals, r²SCAN's and not PBEsol's, were chosen here partly because they matched measured energies and volumes slightly better, in tests that may have included this crystal."], "values": {"formation energy": -0.68, "cohesive energy": 5.43}}]}, "without_a_value": [{"methods": ["AM05 in VASP"], "why": "It gave no result. The electrons did not reach self-consistency."}, {"methods": ["AFQMC on cohesion, on r²SCAN in our DFT code"], "why": "Our set-up doesn't run it: This set-up of AFQMC has no energy for a free atom of Pd."}, {"methods": ["diffusion Monte Carlo on cohesion, on r²SCAN in our DFT code"], "why": "Our set-up doesn't run it: As it's set up here, diffusion Monte Carlo takes only an insulator without moments, and this crystal isn't one."}]}